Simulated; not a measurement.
{"material": "amorphous Ge₂₀Si₁₆Sb₇Se₅₇", "nominal_atomic_percent": {"Ge": 20.0, "Sb": 7.0, "Se": 57.0, "Si": 16.0}, "how_its_cells_were_made": "A learned potential (a NEP) cooled 6 melts of about 100 atoms (starting temperature 1200 K) at 0.7 K/ps, under 0.3 GPa, and another, PET-MAD, annealed them. VASP, in r²SCAN+rVV10 without spin, then relaxed each glass's atoms and volume at 0 K. The melts were cooled under a load, which was chosen to bring six trial glasses near their measured densities. So fast a quench leaves more disorder than a real glass has, and the composition may really crystallise or unmix.", "cell": "Number 1 of 6. One cell's values scatter about the glass's.", "atoms_in_the_cell": {"Ge": 20, "Sb": 6, "Se": 56, "Si": 16}, "structure": {"method": "A learned potential's quench, last relaxed in r²SCAN+rVV10 by our DFT code.", "cubic_cell_side_angstrom": 14.24, "positions_angstrom": {"Ge": [[6.34, 0.18, 4.81], [6.9, 4.34, 9.68], [6.86, 3.35, 4.47], [10.69, 12.23, 2.59], [3.42, 5.74, 1.28], [3.36, 10.45, 6.82], [5.32, 4.27, 13.22], [3.02, 12.2, 4.94], [7.79, 11.81, 7.86], [6.63, 7.87, 5.8], [2.17, 10.18, 2.08], [5.19, 8.85, 7.83], [3.2, 13.37, 14.18], [8.54, 13.83, 12.08], [6.06, 13.93, 9.73], [4.17, 4.88, 3.49], [4.62, 6.9, 10.99], [8.23, 0.89, 9.99], [4.05, 2.24, 3.25], [13.84, 10.36, 13.15]], "Sb": [[6.77, 12.15, 13.27], [5.98, 2.13, 11.03], [5.06, 11.75, 10.97], [1.89, 7.02, 13.6], [4.37, 8.44, 13.14], [12.67, 6.03, 8.5]], "Se": [[6.61, 10.16, 9.48], [3.49, 7.68, 9.06], [8.93, 7.15, 6.48], [1.16, 9.41, 11.4], [6.85, 10.53, 5.71], [6.93, 6.42, 10.9], [10.06, 4.0, 1.84], [3.52, 6.02, 5.56], [3.56, 3.43, 0.55], [3.75, 11.16, 0.58], [2.4, 1.17, 9.32], [3.45, 4.97, 11.69], [3.71, 8.77, 3.24], [10.49, 10.64, 0.65], [5.07, 2.31, 5.69], [9.06, 0.88, 14.13], [12.09, 5.43, 13.58], [12.13, 8.73, 12.45], [1.72, 0.28, 1.39], [1.47, 9.03, 6.36], [12.23, 4.55, 4.98], [10.47, 12.35, 11.61], [11.33, 1.85, 11.21], [8.91, 3.33, 5.63], [14.01, 5.89, 10.72], [12.65, 14.09, 13.86], [12.93, 1.66, 7.33], [0.44, 6.8, 3.7], [13.64, 13.34, 10.08], [5.13, 13.64, 7.53], [0.72, 5.56, 7.43], [0.56, 8.83, 0.94], [1.98, 12.77, 12.22], [12.78, 8.61, 8.76], [12.59, 0.78, 3.95], [0.9, 2.19, 12.24], [10.5, 10.4, 4.5], [9.88, 13.8, 6.27], [1.09, 11.61, 3.57], [11.14, 7.48, 2.58], [7.63, 8.98, 2.63], [8.97, 7.26, 14.07], [9.24, 4.35, 9.07], [5.54, 6.61, 0.36], [1.2, 3.15, 4.78], [12.99, 12.13, 6.49], [1.9, 14.09, 5.95], [9.9, 10.51, 8.14], [6.08, 5.04, 7.51], [5.35, 0.1, 13.78], [8.24, 12.69, 2.87], [4.64, 13.09, 3.49], [2.29, 11.58, 8.72], [13.81, 2.93, 1.42], [6.57, 1.78, 2.68], [6.53, 5.48, 3.55]], "Si": [[11.79, 3.48, 0.46], [12.13, 14.2, 6.04], [8.32, 5.05, 7.08], [12.01, 13.94, 11.5], [1.19, 0.28, 11.01], [9.59, 8.75, 1.46], [0.19, 5.16, 5.27], [13.29, 2.53, 5.23], [0.27, 1.31, 14.23], [11.05, 1.63, 13.47], [2.29, 7.72, 4.71], [2.87, 13.63, 7.95], [13.6, 8.15, 10.84], [10.55, 6.05, 0.92], [10.76, 11.7, 6.48], [8.24, 10.74, 3.94]]}}, "density": {"method": "The volume that VASP's r²SCAN+rVV10 gave after the learned potential's quench.", "known_error": "It was about 4% under the measured density in 32 chalcogenide glasses and films.", "g_per_cm3": 4.06}, "thermal_conductivity": {"method": "Calculated by the harmonic theory of Allen and Feldman, in r²SCAN+rVV10 without spin, by our plane-wave PAW DFT code. That relaxed the cell's atoms again at its volume, to 0.003 eV/Å, and found its force constants by perturbation theory, at 300 eV and Γ. They were interpolated to 4×4×4 wavevectors, with the long-ranged forces of the Born charges. A mode's diffusivity sums its couplings to the others by the heat flux, and we gave that sum's delta function a Gaussian's standard deviation of 0.46 meV, which is four spacings of the lower half of the modes. The modes have Bose–Einstein statistics, and the structure is frozen at every temperature. Anharmonicity, the long free paths of sound waves, any electrons' heat and a film's interfaces are left out.", "known_error": "It usually reads low, and it failed its check on changes. For about 35 chalcogenide glasses and films at room temperature, it gave a median of about 0.75 of the measured value, and 0.6 to 1.15 for eight in ten. Most bulk selenides read about 0.7, as did Ge₂Sb₂Te₅, the best-measured film, while one laboratory's films and two Te-rich glasses mostly read high. It followed the changes among bulk Ge–Ga–Se glasses, but among like tellurides it did worse than assuming none. Other temperatures are unchecked, and many such glasses soften or crystallise below 600 K.", "at_300_k_w_per_m_k": 0.156, "along_x_y_and_z_at_300_k_w_per_m_k": [0.118, 0.194, 0.154], "by_temperature_w_per_m_k": {"100 K": 0.136, "150 K": 0.146, "200 K": 0.151, "250 K": 0.154, "300 K": 0.156, "400 K": 0.157, "500 K": 0.158, "600 K": 0.159}}, "dielectric_response": {"method": "Perturbation theory in r²SCAN+rVV10 by our DFT code, on one shifted k-point, with the ions' part from the harmonic modes at Γ. One soft mode can dominate that part in a cell.", "known_error": "These weren't checked against measurements, and defect levels in a quenched cell's gap can inflate them. In 99 chalcogenide cells the electronic constant was a median 6% above that of a method in VASP, and the static one 9%.", "electronic_dielectric_constant": 6.97, "static_dielectric_constant": 10.6, "mean_born_charges_e": {"Ge": 1.87, "Sb": 1.08, "Se": -1.45, "Si": 2.34}}, "run_times": ["r²SCAN+rVV10 relaxation, perturbation theory with a field and Allen–Feldman sums in our DFT code (98 atoms): 806 s on 16 vCPUs (AMD EPYC)."]}